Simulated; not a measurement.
{"formula": "Ni0.875Cu0.125O", "space_group": "Fm-3m", "property": "random alloy", "of": {"alloy": "Ni1-xCuxO", "x": 0.125}, "method": {"name": "r²SCAN+U (U = 2.4 eV on Ni) on a special quasirandom cell of 64 atoms, at 0 K and without the entropy of mixing; the gap is HSE06's without spin–orbit coupling, from that cell's highest filled level to its lowest empty one", "program": "The DFT code, and icet 4.0 for the arrangement", "known_error": "In our tests on 44 magnetic insulators of 3d metals, HSE06 missed the measured gap, mostly an edge of absorption, by 0.7 eV on average, and was usually too wide."}, "notes": ["The gap is that of one small arrangement, whose outermost levels may lie on a few atoms, so it can differ in a larger cell.", "The cell's spins were started in the antiferromagnetic order that was found for NiO. No other start was tried, so a lower state may exist, and a real alloy's spins may be disordered. The mixing energy is taken from each end member's own lowest state, which for CuO is antiferromagnetic.", "HSE06 can hold up the moments of an open d shell, and open a false gap in a compound that is really a metal, or make a real gap far too wide.", "r²SCAN+U can choose the wrong magnetic order for an end member, or give one to a crystal that really has none.", "The cell holds only 4 Cu atoms, so it is a rough stand-in for a random alloy.", "The distances are means over each shared site's 6 nearest atoms.", "The formation energy is relative to fcc Cu, Ni's fitted energy and O₂'s fitted energy.", "r²SCAN binds monovalent Cu in oxides too weakly against divalent Cu and the metal, by about 0.1 eV for each Cu atom in our test against measurement. So it makes Cu₂O unstable against CuO and Cu, though the real one is stable."], "caution": "Some of these results are doubtful; see the notes after them.", "values": {"band_gap_eV": 2.57, "mixing_energy_meV_per_atom": 9.5, "interaction_parameter_eV_per_shared_site": 0.175, "formation_energy_eV_per_atom": -1.153, "net_spin_moment_μB_per_atom": 0.0, "mean_sizes_of_spin_moments_in_atomic_spheres_μB": {"Cu": 0.62, "Ni": 1.65}, "density_g_per_cm3": 6.8, "volume_Å3_per_atom": 9.19, "volume_above_vegards_law_percent": 0.2, "mean_nearest_neighbour_distances_Å": {"Ni–O": 2.09, "Cu–O": 2.11}}, "structure": {"cell": {"a": 4.189}, "sites": [[{"Ni": 0.875, "Cu": 0.125}, "4a", 0, 0, 0], ["O", "4b", 0.5, 0.5, 0.5]], "relaxed_in": "r²SCAN+U", "starting_structure": "one between the relaxed NiO and CuO, both begun in the structure of NiO, which is a measured one from the Crystallography Open Database"}, "ground_state": {"method": "r²SCAN+U", "program": "dft", "energy_above_hull_meV_per_atom": 32}, "notes_on_the_results": {"notes": ["By a learned potential, CuO would distort in this structure and gain 177 meV per atom. Its energy and volume leave that out, while the alloy's cell was free to distort, so the mixing energy may be too low, and the departure from Vegard's law may be the distortion's.", "Among measured and predicted phases the hull is of NiO (Fm-3m) and CuO (C2/c), and lies 22 meV per atom below the end members in this structure, from which the mixing energy is taken.", "The structure is the supercell's average, in NiO's symmetry, and the atoms lie up to 0.25 Å from its sites. A learned potential took the relaxation's first steps, and DFT finished it."]}, "run_times": {"this_property": ["r²SCAN+U single point, 10 runs: from 2 s (2 atoms, 8×8×8 k-mesh, light settings) to 7 s (4 atoms, 1,323 k-points, spin-polarised) on 4 vCPUs (Intel Xeon), summing to 35 s.", "r²SCAN+U relaxation, 2 runs (spin-polarised, 5 steps): 7 s (4 atoms, 256 k-points) and 10 s (2 atoms, 8×8×8 k-mesh) on 4 vCPUs (Intel Xeon).", "r²SCAN+U single point with band energies, 2 runs (4 atoms, 1,323 k-points, spin-polarised): 10 s (bands at 35 k-points) and 11 s (bands at 156 k-points) on 4 vCPUs (Intel Xeon).", "The learned potential PET-MAD, first guess at the structure, which DFT may not use (2 atoms): 8 s on 4 vCPUs (AMD EPYC).", "r²SCAN single point, 10 runs: from 3 s (2 atoms, 11×11×11 k-mesh, light settings) to 11 s (8 atoms, 432 k-points, spin-polarised, light settings) on 4 vCPUs (Intel Xeon), summing to 74 s.", "r²SCAN single point (8 atoms, 3,456 k-points, spin-polarised): 17 s on 16 vCPUs (Intel Xeon).", "r²SCAN relaxation, 3 runs (2 atoms, spin-polarised): from 12 s (22×22×22 k-mesh, 4 steps) to 17 s (17×17×17 k-mesh, 5 steps) on 4 vCPUs (Intel Xeon), summing to 43 s.", "r²SCAN relaxation, 2 runs (spin-polarised): 9 s (8 atoms, 486 k-points, 7 steps) and 19 s (4 atoms, 5,324 k-points, 6 steps) on 16 vCPUs (Intel Xeon).", "r²SCAN single point with band energies (8 atoms, 3,456 k-points, bands at 270 k-points, spin-polarised): 19 s on 16 vCPUs (Intel Xeon).", "The learned potential PET-OMat, relaxations of the shaken end members, with the choice of their supercell (64 atoms): 1.9 min on 4 vCPUs (AMD EPYC).", "icet and the learned potential PET-OMat, search for a special quasirandom structure, and its relaxation to start DFT from (64 atoms): 34 s on 4 vCPUs (AMD EPYC).", "r²SCAN+U relaxation (64 atoms, 100 k-points, spin-polarised, 6 steps): 17 min on 16 vCPUs (Intel Xeon).", "r²SCAN+U single point (64 atoms, 180 k-points, spin-polarised): 16 min on 16 vCPUs (Intel Xeon).", "r²SCAN+U single point with band energies, 3 runs (64 atoms, 180 k-points, spin-polarised): from 12 min (bands at 29 k-points) to 21 min (bands at 156 k-points) on 16 vCPUs (Intel Xeon), summing to 52 min.", "HSE06 single point with band energies (64 atoms, 8 k-points, bands at 1 k-point, spin-polarised): 5.5 min on 32 vCPUs (Intel Xeon).", "Together these used 26 vCPU-hours.", "Its runs, timed or not, include those on its pure end members."]}}